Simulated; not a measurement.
{"formula": "KCeCdSe3", "space_group": "Cmcm", "property": "magnetic ground state among collinear orders", "method": {"name": "r²SCAN+rVV10", "program": "dft", "known_error": "On compounds of Ce, Yb and the actinides in our tests, it told rightly whether a magnet has a net moment or is an antiferromagnet in 29 of 41, and gave moments to 30 of 43 that have no magnetic order. Its competing phases and elements may have used any of our builds. Put on one zero, their energies agreed within 0.13 meV per atom in nine of ten, but about one magnetic run in fifty ended in another state."}, "notes": ["The moments are spins alone, and a site's is that within a sphere whose radius is about 0.4 of its atom's shortest bond.", "r²SCAN leaves the 4f electron of trivalent Ce at the Fermi level, which can make an insulator a metal. A partly filled 4f shell has several states in r²SCAN, and a calculation can end in one that is up to 0.1 eV per atom above the lowest.", "The moment on Ce is the spin alone, without the orbital moment, which opposes the spin and is usually larger."], "caution": "Some of these results are doubtful; see the notes after them.", "structure": {"cell": {"a": 4.357, "b": 14.429, "c": 11.402}, "sites": [["K", "4c", 0, 0.2517, 0.25], ["Ce", "4a", 0, 0, 0], ["Cd", "4c", 0, 0.5356, 0.25], ["Se", "4c", 0, 0.9258, 0.25], ["Se", "8f", 0, 0.3661, 0.5589]], "relaxed_in": "r²SCAN+rVV10", "starting_structure": "a calculated one from the Open Quantum Materials Database"}, "values": {"magnetic_order": "antiferromagnetic", "kind_of_order_is_decided_in_this_method": false, "net_moment_μB_per_formula_unit": 0.0, "site_moments_μB": {"Ce": [1.02, -1.02]}, "list_of_orders": [{"order": "the ground state's order (spins opposed in all of the Ce–Ce pairs at 4.36 Å, all at 5.70 Å and half at 7.54 Å)", "energy_meV_per_magnetic_atom": -0.6}, {"order": "spins opposed in all of the Ce–Ce pairs at 4.36 Å, half at 5.70 Å and half at 7.54 Å", "energy_meV_per_magnetic_atom": -0.4}, {"order": "spins opposed in none of the Ce–Ce pairs at 4.36 Å, all at 5.70 Å and all at 7.54 Å", "energy_meV_per_magnetic_atom": -0.4}, {"order": "spins opposed in none of the Ce–Ce pairs at 4.36 Å, all at 5.70 Å and none at 7.54 Å", "energy_meV_per_magnetic_atom": -0.3}, {"order": "parallel spins", "energy_meV_per_magnetic_atom": 0}]}, "ground_state": {"method": "r²SCAN+rVV10", "program": "dft", "energy_above_hull_meV_per_atom": 33}, "notes_on_the_results": {"notes": ["By their coarse meshes of k-points, the list's energies can be several meV off.", "The lowest orders that were compared lie within 1 meV per magnetic atom of each other, so in this method the crystal would order only below about 10 K, if at all, unless other pairs of spins couple more strongly.", "The magnetic order is undecided, since the lowest states are too close to rank with confidence. One of them has a net moment of 1.0 μB per formula unit, and the values are for another. Spins are opposed in all of the Ce–Ce pairs at 4.36 Å and in all at 5.70 Å. The spins form alternating (112) layers, 3.4 Å apart.", "This is the lowest state found from ten collinear starts. The list's distances and energies, per Ce, are from rougher runs with fewer k-points, on the structure relaxed from parallel spins. With the full k-points, and relaxed only where that promised a gain, this state lies 0.4 meV per Ce below parallel spins. Relaxing this order promised next to no gain, so its structure is the one to which the parallel start relaxed. The gap depends on the order: in r²SCAN+rVV10 and on the same k-points, another state, with a net moment of 1.0 μB per formula unit, has a gap that is 0.12 eV narrower. The list leaves out further states, from −0.2 up.", "Beside the open 4f shell of trivalent Ce, the gap in r²SCAN+rVV10 usually opens at the 4f levels, and one of this size was typically a third of HSE06's in our tests."]}}